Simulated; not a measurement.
{"formula": "Ca2GaBiSb", "space_group": "Pmmn", "property": "band gap", "method": {"name": "HSE06, without phonons or spin–orbit coupling", "program": "dft", "known_error": "In our tests HSE06 closed several narrow gaps, of up to 0.3 eV, and an optical one of 0.75 eV. A zero can also be false where the real crystal has a lower symmetry."}, "caution": "The crystal's structure or ground state is in some doubt; see the notes after the results.", "values": {"band_gap_eV": 0.0}, "structure": {"origin_choice": 2, "cell": {"a": 4.472, "b": 8.762, "c": 7.262}, "sites": [["Ca", "4e", 0.25, 0.5268, 0.2432], ["Ga", "2a", 0.25, 0.25, 0.5721], ["Bi", "2b", 0.25, 0.75, 0.6541], ["Sb", "2a", 0.25, 0.25, 0.9372]], "relaxed_in": "r²SCAN+rVV10", "starting_structure": "a calculated one from the Alexandria database"}, "ground_state": {"method": "r²SCAN+rVV10", "program": "dft", "energy_above_hull_meV_per_atom": 99, "band_gap_eV": 0.0, "band_gap_with_spin_orbit_eV": 0.0, "magnetic_order": "antiferromagnetic"}, "notes_on_the_results": {"notes": ["The remaining notes are on the crystal's structure and ground state.", "Only some starts reach its moments, and DFT often gives such a metal moments that the real one lacks, so this one's may not be real."]}, "run_times": {"this_property": ["HSE06 single point with band energies (20 atoms, 36 k-points, bands at 11 k-points, spin-polarised): 2.5 min on 32 vCPUs (Intel Xeon)."]}}